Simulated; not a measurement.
{"formula": "Hf2PdAl2", "space_group": "P4/mbm", "property": "relaxed structure and formation energy", "method": {"name": "r²SCAN", "program": "dft", "known_error": "On alloys and other crystals with few anions or none in our tests, it missed measured formation enthalpies by 0.05 eV per atom and volumes by 1.5% on average. Its competing phases and elements may have used any of our builds. Put on one zero, their energies agreed within 0.13 meV per atom in nine of ten, but about one magnetic run in fifty ended in another state."}, "notes": ["A learned potential took the relaxation's first steps, and DFT finished it. No distortion of lower symmetry was looked for, except any that an order of spins or orbitals brings, so the crystal may be unstable against one.", "The values with spin–orbit coupling rest on a further run, with no atom moved. All the others leave it out.", "The hull is built from a list of measured and predicted phases of these elements, in the same method. Most of those were relaxed by a learned potential and then loosely by DFT, which in a few left the potential's cell as it was.", "In our tests the cohesive energies of 22 transition metals missed by 0.4 eV per atom on average, and a compound carries its elements' errors in proportion.", "The states at the Fermi level are averaged over about 0.1 eV.", "The formation energy is relative to hcp Hf, fcc Pd (ferromagnetic in r²SCAN, unlike the real metal; the moments lower that metal by about 10 meV per Pd atom) and fcc Al.", "Our list of phases has no other structure of this formula, so none was compared."], "values": {"formation_energy_eV_per_atom": -0.613, "energy_above_hull_meV_per_atom": 45, "cohesive_energy_eV_per_atom": 5.41, "band_gap_eV": 0.0, "states_at_fermi_level_per_eV_per_atom": 0.35, "unenhanced_sommerfeld_coefficient_mJ_per_K2_per_mol_of_atoms": 0.82, "density_g_per_cm3": 9.6, "volume_Å3_per_atom": 17.9, "magnetic_order": "none", "formation_energy_with_spin_orbit_eV_per_atom": -0.613, "band_gap_with_spin_orbit_eV": 0.0, "states_at_fermi_level_with_spin_orbit_per_eV_per_atom": 0.34, "dimensions_of_bonding": 3, "is_polar": false, "nearest_neighbours_Å": {"Pd–Al": 2.48, "Hf–Al": 2.78}, "neighbours": {"Hf": "6 Al (2 at 2.78 and 4 at 2.94 Å), 5 Hf (1 at 3.04 and 4 at 3.39 Å) and 4 Pd at 3.23 Å", "Pd": "4 Al at 2.48 Å and 8 Hf at 3.23 Å [cuboctahedron]", "Al": "2 Pd at 2.48 Å, 1 Al at 2.55 Å and 6 Hf (2 at 2.78 and 4 at 2.94 Å)"}, "lowest_mixture_of_other_formulas": [{"formula": "HfPdAl", "space_group": "P-62c", "share_of_atoms": 0.48, "formation_energy_eV_per_atom": -0.77, "structure_is_by_analogy": true}, {"formula": "Hf4Al3", "space_group": "P6/mmm", "share_of_atoms": 0.28, "formation_energy_eV_per_atom": -0.446, "structure_is_from": "the Materials Project"}, {"formula": "Hf2PdAl3", "space_group": "P6_3/mmc", "share_of_atoms": 0.24, "formation_energy_eV_per_atom": -0.683, "structure_is_from": "the Materials Project"}], "energy_above_that_mixture_meV_per_atom": 45}, "structure": {"cell": {"a": 6.434, "c": 4.325}, "sites": [["Hf", "4g", 0.1673, 0.6673, 0], ["Pd", "2b", 0, 0, 0.5], ["Al", "4h", 0.3598, 0.8598, 0.5]], "relaxed_in": "r²SCAN", "before_relaxation": {"source": "a calculated one from the Alexandria database", "space_group": "P4/mbm", "cell": {"a": 6.482, "c": 4.324}, "sites": [["Hf", "4g", 0.1672, 0.6672, 0], ["Pd", "2b", 0, 0, 0.5], ["Al", "4h", 0.36, 0.86, 0.5]]}}, "notes_on_the_results": {"notes": ["No lower state came from starting with parallel spins."]}, "run_times": {"relaxation_and_ground_state": ["The learned potential PET-MAD, first guess at the structure, which DFT may not use (10 atoms): 11 s on 4 vCPUs (AMD EPYC).", "r²SCAN single point, 5 runs (10 atoms): from 9 s (180 k-points, light settings) to 20 s (504 k-points) on 4 vCPUs (AMD EPYC), summing to 68 s.", "r²SCAN relaxation (10 atoms, 192 k-points, 5 steps): 20 s on 4 vCPUs (AMD EPYC).", "r²SCAN single point with band energies (10 atoms, 250 k-points, bands at 138 k-points): 11 s on 16 vCPUs (AMD EPYC).", "r²SCAN single point with density of states (10 atoms, 175 k-points, 1,400-point k-mesh for the density of states): 9 s on 16 vCPUs (AMD EPYC).", "r²SCAN+SOC single point with density of states (10 atoms, 175 k-points, 1,400-point k-mesh for the density of states): 24 s on 16 vCPUs (AMD EPYC).", "Together these used 18 vCPU-minutes."]}}